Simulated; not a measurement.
{"formula": "Sr2MgAs2", "space_group": "Cmc2_1", "property": "point defect", "of": {"defect": "C on As's site", "site": ["As", "4a", 0, 0.1713, 0.7329]}, "method": {"name": "r²SCAN+rVV10 supercell at one k-point, searched from several starting structures in PBEsol, corrected for its size, and set against HSE06's band edges", "program": "VASP 6.6.1, with our DFT code for the band edges and the permittivity, and pydefect 0.10.1 for the correction", "known_error": "Twenty-four acceptors' levels were 0.26 eV from measured ones on average, and mostly too deep; formation energies were 0.5 eV off for Schottky and Frenkel pairs, nearly all in halides, and a like calculation of neutral oxygen vacancies was 0.8 eV off."}, "notes": ["Charges from +1 to −1 were calculated, in a supercell of 50 atoms whose images lie 11.6 Å apart. There, at one mean-value k-point, away from Γ, VASP relaxed eleven defect structures with PBEsol, and then, with r²SCAN+rVV10, the best at each charge that the defect held. A relaxation stops, often at its first step in the second functional, once it is predicted to gain under 4 meV more in the first or 8 meV in the second, and that gain is counted. One that runs out of steps may have up to 50 meV left. The size correction (after Kumagai and Oba) uses a static permittivity of 13.5 to 14.2 by axis. Of two sites it is on the one that is lowest at a charge of −1, by 0.76 eV in PBEsol. Its other charges were started only there, and on another site its levels may differ.", "The remaining notes are on the crystal's structure and ground state.", "The gap in r²SCAN+rVV10 is typically 20 to 30% too narrow, by our tests."], "caution": "Some of these results are doubtful; see the notes after them.", "values": {"host_band_gap_eV": 1.85, "stable_charges": [0, -1], "transition_levels": [{"charges": "0/-1", "above_valence_band_eV": 0.76, "below_conduction_band_eV": 1.09}], "formation_energy_with_fermi_level_at_valence_band_top_eV": {"+1": 2.27, "0": 2.11, "-1": 2.87}, "formation_energy_with_fermi_level_in_mid_gap_eV": 1.94, "growth_for_these_energies": {"favours_the_defect": "most", "chemical_potentials_from_elements_at_0_K_eV": {"C": -0.06, "As": -2.8}, "in_equilibrium_with": ["solid Sr₃As₂ (structure by analogy)", "solid Sr₂C₃ from our own calculations", "solid Sr₂Mg₁₇ from the Materials Project"]}, "unpaired_electrons": {"0": 1, "-1": 0}, "capture_of_a_carrier": {"charge_before": 0, "captures": "electron", "zero_phonon_line_eV": 1.09, "relaxation_energy_eV": 0.39, "mean_phonon_energy_meV": 22, "huang_rhys_factor": 17.6, "classical_barrier_to_nonradiative_capture_eV": 0.31, "emission_peak_if_radiative_eV": 0.7, "emission_width_at_300_K_eV": 0.35}}, "structure": {"cell": {"a": 4.438, "b": 16.758, "c": 7.66}, "sites": [["Sr", "4a", 0, 0.0366, 0], ["Sr", "4a", 0, 0.2037, 0.3339], ["Mg", "4a", 0, 0.405, 0.1493], ["As", "4a", 0, 0.1713, 0.7329], ["As", "4a", 0, 0.44, 0.7966]], "relaxed_in": "r²SCAN+rVV10", "starting_structure": "a calculated one, made by putting other elements into a structure from the Materials Project or the Crystallography Open Database and relaxing it with the learned potential PET-OMat"}, "ground_state": {"method": "r²SCAN+rVV10", "program": "our DFT code", "energy_above_hull_meV_per_atom": 0, "magnetic_order": "none"}, "notes_on_the_results": {"notes": ["Aligned by the mean electrostatic potential, HSE06's valence-band top lies 0.23 eV below r²SCAN+rVV10's, and its conduction-band bottom 0.07 eV above r²SCAN+rVV10's, whose gap is 1.54 eV with the supercell's settings. Unless it is said below, a deep level stays put while those edges move, so its depth changes by that edge's shift.", "No positive state was found to be stable in the gap (though the crossing (+1/0) lies only 0.16 eV inside the valence band).", "At a charge of −1, it has 2 Mg at 2.26 Å and 4 Sr at 2.78 to 2.90 Å, where As had 2 Mg at 2.64 Å and 4 Sr at 3.05 to 3.15 Å. At a charge of 0, with one unpaired electron and 75% of the atoms' spin on one C, it has 2 Mg at 2.28 Å and 4 Sr at 2.72 to 3.32 Å, where As had 2 Mg at 2.64 Å and 4 Sr at 3.05 to 3.15 Å, and lies 0.4 Å off the site.", "At a charge of 0 the defect can capture an electron from the conduction-band bottom, which frees 1.09 eV. The atoms then move, by 4.0 amu^½ Å in mass-weighted distance, and give 0.39 eV to phonons, so the emission peaks at 0.70 eV. Of that relaxation, 0.11 eV is the correction for the cell's size, mostly for the ions' polarisation beyond it. The motion and its forces are only those within the cell. By the forces that set off that motion, the phonons' mean energy is 22 meV, and so the Huang–Rhys factor is 18. That makes the band 0.22 eV wide at half its height in the cold, and 0.35 eV at 300 K. The two states' parabolas cross 0.31 eV up, which is the classical barrier to capture without light. Any error in HSE06's gap passes into these energies. Stiff modes rule the phonons' mean energy, so the Huang–Rhys factor is a lower bound. In our tests in GaN, this method's emission peaks were 0.15 to 0.9 eV too low.", "At a charge of +1, where it isn't stable, the last carriers may be the band's own, which only so small a cell holds near the defect. Only the nearest neighbours are listed, so longer bonds may be left out."]}, "run_times": {"this_property": ["Our DFT code, r²SCAN single point, 2 runs (10 atoms): 8 s (45 k-points) and 20 s (160 k-points) on 4 vCPUs (AMD EPYC).", "Our DFT code, r²SCAN single point with band energies, 3 runs (10 atoms): from 11 s (45 k-points, bands at 9 k-points) to 27 s (45 k-points, bands at 62 k-points) on 4 vCPUs (AMD EPYC), summing to 53 s.", "Our DFT code, HSE06 single point with band energies (10 atoms, 45 k-points, bands at 3 k-points): 84 s on 16 vCPUs (AMD EPYC).", "Our DFT code, r²SCAN DFPT Γ-point phonons, permittivity and Born charges with their ground state (10 atoms, 48 k-points, 324-point k-mesh for the density and further k-points of its own for the field's response): 1.7 min on 16 vCPUs (AMD EPYC).", "pydefect, finite-size charge corrections, 18 runs: 2 to 3 s each on 4 vCPUs (AMD EPYC), summing to 40 s.", "Its runs, timed or not, include those on the perfect crystal, and any on an element, but not those behind its hull of competing phases."]}}